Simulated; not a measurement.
{"formula": "Ba3Hf2O7", "space_group": "I4/mmm", "property": "effective masses", "method": {"name": "r²SCAN without spin–orbit coupling or phonons, as the bare bands' conductivity masses, averaged over each edge's carriers at 300 K", "program": "The DFT code and BoltzTraP2 26.3.1", "known_error": "In our tests against HSE06 with spin–orbit coupling, r²SCAN's mean masses were 8% off for the electrons of 12 semiconductors and 13% off for the holes of nine, which were mostly too light."}, "notes": ["A carrier's mass is the harmonic mean over directions.", "The distance to the next band is the least at one k-point, among the states within 0.1 eV of the edge.", "Coordinates of k are in the reciprocal axes of the conventional cell.", "The remaining notes are on the crystal's structure and ground state.", "The gap in r²SCAN is typically 20 to 30% too narrow, by our tests."], "caution": "Some of these results are doubtful; see the notes after them.", "values": {"electron_mass_mₑ": 0.68, "electron_masses_by_direction_mₑ": {"in the ab plane": 0.48, "along c": 3.5}, "electron_density_of_states_mass_mₑ": 1.5, "effective_density_of_conduction_states_at_300_K_per_cm3": 4.4e+19, "conduction_bottom_at": "Γ", "distance_to_the_next_conduction_band_eV": 0.0, "hole_mass_mₑ": 2.7, "hole_masses_by_direction_mₑ": {"in the ab plane": 4.8, "along c": 1.5}, "hole_density_of_states_mass_mₑ": 8.4, "effective_density_of_valence_states_at_300_K_per_cm3": 6.2e+20, "valence_top_at": "near k = (0.17, 0, 0)", "distance_to_the_next_valence_band_eV": 0.0}, "structure": {"cell": {"a": 4.174, "c": 21.812}, "sites": [["Ba", "2a", 0, 0, 0], ["Ba", "4e", 0, 0, 0.1861], ["Hf", "4e", 0, 0, 0.4032], ["O", "2b", 0, 0, 0.5], ["O", "4e", 0, 0, 0.3078], ["O", "8g", 0, 0.5, 0.0958]], "relaxed_in": "r²SCAN", "starting_structure": "a calculated one from the Materials Project"}, "ground_state": {"method": "r²SCAN", "program": "dft", "energy_above_hull_meV_per_atom": 0, "magnetic_order": "none"}, "notes_on_the_results": {"notes": ["HSE06 puts the valence top at zone-boundary point k = (0.5, 0.5, 0), so the holes' masses may differ from these."]}, "run_times": {"this_property": ["r²SCAN single point with band energies, 2 runs (12 atoms, 64 k-points): 5 s (bands at 1 k-point) and 9 s (bands at 40 k-points) on 4 vCPUs (AMD EPYC).", "r²SCAN single point with band energies, 5 runs (12 atoms, 64 k-points): from 9 s (bands at 241 k-points) to 17 s (bands at 320 k-points) on 16 vCPUs, summing to 66 s.", "BoltzTraP2, band interpolation and Boltzmann transport (12 atoms, 12 bands, 705 irreducible k-points): 32 s on 4 vCPUs (AMD EPYC).", "Together these used 21 vCPU-minutes."]}}